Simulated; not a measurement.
{"formula": "LaYSe3", "space_group": "Pnma", "property": "surface energy and band edges", "of": {"face": "(1 0 0)", "termination": "Se, with Se at 0.90 Å and La at 1.01 Å beneath it as cut"}, "method": {"name": "r²SCAN+rVV10 on a slab, with HSE06 for the band edges that are marked so", "program": "dft", "known_error": "In our tests on ten faces, ionisation energies were on average 0.4 eV off in HSE06 and 0.8 in r²SCAN, and up to 1.1 and 1.7 too low (MgO), and seven faces' affinities 0.3 and 0.4 eV off on average, and up to 0.9 and 1.2; the surface energy is untested."}, "notes": ["The cut parts a slightly buckled plane of atoms, and a face that ends in the whole plane can have very different values.", "The cut breaks 8.9 La–Se (3.10 to 3.26 Å) and 5.9 Y–Se (3.01 to 3.11 Å) bonds per nm², for the two new faces together.", "The slab is bare and stoichiometric. A learned potential (PET-OMat) chose its cut and starting positions, from which r²SCAN+rVV10 relaxed it, with its middle held. A reconstruction may have been missed."], "caution": "Some of these results are doubtful; see the notes after them.", "structure": {"cell": {"a": 7.782, "b": 4.198, "c": 16.047}, "sites": [["La", "4c", 0.1396, 0.25, 0.2001], ["Y", "4c", 0.272, 0.25, 0.9567], ["Se", "4c", 0.0099, 0.25, 0.3951], ["Se", "4c", 0.1526, 0.25, 0.7846], ["Se", "4c", 0.3742, 0.25, 0.5602]], "relaxed_in": "r²SCAN+rVV10", "starting_structure": "a calculated one from the Alexandria database", "slab": {"atoms": 60, "thickness_A": 23.3, "surface_cell": {"a": 4.2, "b": 16.05, "gamma": 90.0}}}, "values": {"surface_energy_J_per_m2": 0.58, "ionisation_energy_eV": 6.07, "electron_affinity_eV": 5.21, "ionisation_energy_hse06_eV": 6.31, "electron_affinity_hse06_eV": 5.12, "gap_at_face_eV": 0.86, "tensile_surface_stress_averaged_over_directions_N_per_m": 1.8, "outer_atoms_move_out_from_slab_middle_A": {"Se": -0.09}}, "ground_state": {"method": "r²SCAN+rVV10", "program": "dft", "energy_above_hull_meV_per_atom": 3, "magnetic_order": "none"}, "notes_on_the_results": {"notes": ["Relaxing moves Se atoms by up to 1.0 Å, so the values are of a face that has rearranged, and may no longer end as it was cut.", "The remaining notes are on the crystal's structure and ground state.", "At its size, the gap in r²SCAN+rVV10 is typically 20 to 40% too narrow, by our tests, and can be under half the real one."]}, "run_times": {"this_property": ["The learned potential PET-OMat, first guess at the structure, which DFT may not use (20 atoms): 11 s on 4 vCPUs (AMD EPYC).", "The learned potential PET-OMat, screening and relaxations of candidate slabs, 3 runs (at most 128 atoms): from 34 s (1 face) to 8.6 min (15 faces) on 16 vCPUs, summing to 10 min.", "r²SCAN+rVV10 relaxation in a fixed cell, 6 runs (cell with vacuum): from 17 s (20 atoms, 18 k-points, 5 steps) to 90 s (60 atoms, 12 k-points, 6 steps) on 16 vCPUs (AMD EPYC), summing to 5.8 min.", "r²SCAN+rVV10 single point, 11 runs: from 9 s (40 atoms, 4 k-points, cell with vacuum) to 90 s (60 atoms, 14 k-points, cell with vacuum) on 16 vCPUs, summing to 5.4 min.", "r²SCAN+rVV10 single point (20 atoms, 12 k-points, cell with vacuum): 21 s on 4 vCPUs (Intel Xeon).", "r²SCAN+rVV10 single point with band energies, 3 runs (cell with vacuum): from 63 s (40 atoms, 28 k-points, bands at 26 k-points) to 2.0 min (60 atoms, 14 k-points, bands at 21 k-points) on 16 vCPUs (AMD EPYC), summing to 4.6 min.", "r²SCAN+rVV10 single point with band energies, 2 runs (20 atoms, bands at 1 k-point): 22 s (30 k-points) and 31 s (42 k-points) on 4 vCPUs (Intel Xeon).", "HSE06 single point with band energies (20 atoms, 30 k-points, bands at 1 k-point): 31 s on 32 vCPUs (AMD EPYC).", "HSE06 single point, 3 runs (cell with vacuum): from 73 s (20 atoms, 12 k-points) to 82 s (40 atoms, 4 k-points) on 16 vCPUs (AMD EPYC), summing to 3.9 min.", "Together these used 8.4 vCPU-hours.", "These runs were for 3 cuts of its faces together."]}}